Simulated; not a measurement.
{"formula": "Sr3CuTa2O9", "space_group": "C2/m", "property": "magnetic ordering temperature, exchange couplings and magnons", "method": {"name": "r²SCAN+U (U = 3 eV on Cu) fit to collinear orders' energies, with a classical Monte Carlo", "program": "The DFT code and UppASD 6.0.2", "known_error": "Our tests had too few crystals with such spins to give its error."}, "notes": ["These values belong to the calculated collinear order, which may well not be the real one, and another order would have others.", "The couplings are from the energies of collinear orders, with the relaxed crystal held. 14 runs were made, in cells of up to 60 atoms. The k-meshes have 15 to 30 points.", "The Curie–Weiss temperature is much rougher than an ordering temperature, and can have the wrong sign where couplings compete.", "With the same couplings, quantum spins S would have mean-field and Curie–Weiss temperatures (S + 1)/S times as large as these classical ones.", "With a U the couplings and magnons may still be too strong. Classical spins order too low, which can hide that in the temperature.", "The values leave out spin–orbit coupling.", "The remaining notes are on the crystal's structure and ground state.", "In our tests on ten oxides and oxychlorides of divalent Cu, the gap in r²SCAN with a U missed measured ones by 0.4 eV on average, and was from 1.0 too narrow to 0.4 too wide.", "r²SCAN+U can choose the wrong magnetic order, or give one to a crystal that really has none.", "With a U, an order of the d orbitals can distort a crystal far more than it really does."], "caution": "Some of these results are doubtful; see the notes after them.", "values": {"neel_temperature_K": null}, "structure": {"cell": {"a": 10.011, "b": 5.556, "c": 6.99, "beta": 93.34}, "sites": [["Sr", "2a", 0, 0, 0], ["Sr", "4i", 0.3327, 0, 0.6654], ["Cu", "2c", 0, 0, 0.5], ["Ta", "4i", 0.3416, 0, 0.1782], ["O", "2b", 0, 0.5, 0], ["O", "4e", 0.25, 0.25, 0], ["O", "4i", 0.1965, 0, 0.341], ["O", "8j", 0.0652, 0.2476, 0.6825]], "relaxed_in": "r²SCAN+U (U = 3 eV on Cu)", "starting_structure": "a calculated one from the Alexandria database"}, "ground_state": {"method": "r²SCAN+U", "program": "dft", "energy_above_hull_meV_per_atom": 4, "magnetic_order": "antiferromagnetic"}, "notes_on_the_results": {"notes": ["The fit is too poor for any of the figures below to be given as a value. Such a misfit comes from couplings of more than two spins, from orbitals that are filled differently in different orders, or from longer couplings than could be fitted.", "They are fitted to E = −Σ J e·e over pairs of unit vectors, so a positive J favours parallel spins. There are 5 couplings, out to 8.9 Å, which take in those of longer bonds. Of the couplings, 1 is too small to tell from none, and taken as none. The fit misses the energies by 0.08 meV per spin, where those energies span 1.4 meV per spin. The spins are Cu 1.0 μB, by the orders' net moments.", "The chief couplings in meV, each with the first atom's number of such neighbours and how their spins lie: Cu–Cu −0.28 (2 at 5.56 Å, parallel), −0.13 (2 at 6.99 Å, opposed), −0.21 (4 at 8.81 Å, opposed), +0.07 (4 at 8.93 Å, opposed).", "All of one atom's couplings add up to: Cu +0.28 meV. In such a sum each counts as positive where it favours this order. In the model, parallel spins lie 0.84 meV per spin above this order, with the structure held.", "Cooled in UppASD, the model ends in a spiral or canted state, 0.48 meV per spin below this order. That gain is 77.5% of the cooled state's energy. In that state the Cu–Cu pairs at 5.56 Å that are parallel in this order have a mean cosine of −0.87, and the Cu–Cu pairs at 8.81 Å that are opposed in this order have a mean cosine of −0.26.", "In a classical Monte Carlo (UppASD) the cooled state orders at 2.8 K, against 4.7 K in mean field. That state isn't the collinear order that was calculated. The Curie–Weiss temperature is −5.4 K for these classical spins.", "The remaining notes are on the crystal's structure and ground state.", "The crystal's relaxation began in space group P-3m1 with 15 atoms in the primitive cell, and didn't keep that symmetry."]}, "run_times": {"this_property": ["r²SCAN+U single point, 14 runs (spin-polarised): from 15 s (30 atoms, 30 k-points) to 43 s (60 atoms, 16 k-points) on 16 vCPUs (AMD EPYC), summing to 6.8 min.", "UppASD, classical Heisenberg Monte Carlo temperature scan with the model's ground state (2 spins and 12 couplings per cell, supercells of some thousands of spins): 29 s on 16 vCPUs (AMD EPYC).", "Together these used 1.9 vCPU-hours."]}}